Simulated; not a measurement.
{"capacitor": "A film of tetragonal (P4mm) PbTiO₃ (001), 16 cation planes thick, ending in TiO₂ below and PbO above, at the polar bulk's lattice, between Cr(001) electrodes", "model": "It's a periodic stack at 0 K, which starts as one domain with abrupt, coherent interfaces, though the search may move their outermost anions. One slab of the electrode joins the film's top to the next image's bottom, which shorts the capacitor. The cell's area is 15.0 Å², each plane has 1 of the film's cations, and the electrodes are strained onto it. All but three planes at each face of the film move sideways as one, so in its middle the octahedra can't tilt, nor the film polarise in its plane. Each electrode is centred on the fourfold axis of a simple perovskite's cell, and the stack is held to whatever symmetry it has.", "method": "Plane-wave PAW DFT in VASP 6.6.1 at 520 eV, with 9 irreducible k-points, Gaussian smearing of 0.15 eV and no spin. For each face the learned potential PET-MAD proposed structures, from the registries that keep a simple perovskite's fourfold axis, at one orientation of the electrode. Where it found several low ones, they were ranked by three DFT steps each, in a film of 9 cation planes whose middle was held as in the bulk. The whole stack's atoms and its third cell vector were then relaxed in r²SCAN+rVV10, with PET-MAD proposing the steps. Every other method is a single point on that structure. A barrier is the distance from the Fermi level to the film's band edge, extrapolated to its outermost cations along the straight line of the electrostatic potential at its middle's atoms, whose slope is the field. In a polar (001) fluorite that line is fitted with a tail from each face, which falls to 31% a plane, so its field is the one that the middle would have without the faces' distortions. r²SCAN+rVV10's edges are those of a crystal that repeats the film's middle, on a Γ-centred mesh and without spin–orbit coupling. Each other method's edges are those, moved by its difference from r²SCAN+rVV10 in the bulk. r²SCAN+rVV10, PBEsol, LDA and RPBE, whose gaps are too small, are each self-consistent in the whole stack. The values with HSE06's edges keep r²SCAN+rVV10's potential and Fermi level in the stack. HSE06's shift of the bulk's edges is calculated with the PAW file Pb_d, and everything else with Pb_d_GW. The polarisation is the Berry phase of the crystal that repeats the middle, and the displacement field adds the electrons' response to the film's field, by PBEsol's optical permittivity. A layer's offset is null where it lacks a fifth or more of the bulk's anions. A contact is a pair within 1.2 times the sum of its covalent radii, and isn't a bond where anions lie between two metals.", "known_errors": "These ideal interfaces miss our marks against measured ones, which are rough, oxidised and full of defects. Our 52 barriers with HSE06's edges are a mean of 0.6 eV (28%) off, counting three that we couldn't calculate as wholly wrong, and their changes between electrodes 0.47 eV (94%), with 71% of signs right. In GaN the Fermi level always came out too near the valence band, by up to 1.2 eV. In our own tests, HSE06 in the whole stack differed from its edges alone by a mean of 0.15 eV, and by up to 0.7 (25%). An electrode twice as thick moved two stacks' barriers by up to 0.07 eV (3%), and Quantum ESPRESSO matched VASP's PBEsol barriers to a mean of 0.01 eV (under 1%). The barriers' changes on switching also miss our mark. Eight are a mean of 0.7 eV (130%) from measured ones, which is worse than guessing no change. SrRuO₃'s screening length on BaTiO₃ is 2.1 and 3.4 times two measured ones. An electrode twice as thick moved two stacks' changes by 0.05 eV (14 and 10%). The four built-in voltages that we checked against measurements were a mean of 1.3 V (about 190%) off, and two had the wrong sign. These energies have no measured values to be checked against. Faces of nearly the same energy can have very different barriers, and the search can miss a lower one. Between HfO₂, Hf₀.₅Zr₀.₅O₂ and ZrO₂ on one electrode, beyond the usual shift between those films, 30% of the barriers differed by over 0.25 eV (14% of their mean), and the worst by 2.5 eV, which can reverse the change on switching. So such a difference may come from the face that was found, and not from the film or electrode.", "numerical_checks": {"polarised_upwards": "The relaxation took 13 DFT points, and left a largest force of 0.042 eV/Å. A single point with spin ended with moments of up to 2.81 µB, on Cr, and an energy 2.891 eV a cell lower. A finer k-mesh moves PBEsol's barriers by up to 0.076 eV (4.5% of its gap), and the voltage across the film from -0.375 to -0.329 V (by 12%). Spin moves r²SCAN+rVV10's barriers by up to 0.020 eV (1.0% of its gap), and the voltage across the film from -0.523 to -0.549 V (by 5%).", "polarised_downwards": "The relaxation took 50 DFT points, and left a largest force of 0.018 eV/Å. A single point with spin ended with moments of up to 1.87 µB, on Cr, and an energy 1.859 eV a cell lower. A finer k-mesh moves PBEsol's barriers by up to 0.062 eV (3.6% of its gap), and the voltage across the film from 0.114 to 0.194 V (by 71%). Spin moves r²SCAN+rVV10's barriers by up to 0.041 eV (2.0% of its gap), and the voltage across the film from 0.089 to 0.028 V (by 69%)."}, "doubts": ["Some of these results are doubtful; see the notes after them."], "the_film's_bulk": {"lattice": "stress-free", "atoms_in_its_cell": 5, "that_cell's_r²SCAN+rVV10_edges_A": [3.879, 3.879, 4.179], "angles_deg": [90.0, 90.0, 90.0], "gaps_eV": {"r²SCAN+rVV10": 2.04, "PBEsol": 1.7, "LDA": 1.64, "RPBE": 1.78, "TASK": 2.55, "HSE06": 2.94}, "the_polar_phase's_r²SCAN+rVV10_polarisation_across_the_film_uC_per_cm2": 91.8, "its_PBEsol_optical_permittivity": 6.77}, "the_electrodes": {"crystal": "bcc Cr", "face": "Cr(001)", "r²SCAN+rVV10_bulk_a_b_c_A": [2.82, 2.82, 2.82], "principal_strains_to_fit_the_film_percent": [-2.8, -2.8], "atomic_planes": 7, "atoms_in_its_first_plane": {"Cr": 2}}, "on_switching": {"about": "Each electrode keeps one registry in both polarities, but its bonding can change. The effective screening length is ε₀ times the barrier's change over the displacement field's, and is negative where that bonding outweighs the imperfect screening.", "the_bottom_electrode": {"electron_barrier_with_the_polarisation_pointing_away_less_towards_it_eV": {"the_methods_agree_in_sign": "yes", "PBEsol_on_a_finer_k-mesh": 0.54, "r²SCAN+rVV10_with_spin": 0.56}}, "the_top_electrode": {"electron_barrier_with_the_polarisation_pointing_away_less_towards_it_eV": {"PBEsol": 0.0, "LDA": 0.0, "the_methods_agree_in_sign": "too close to tell"}}, "mean_of_the_two_electron_barriers_upwards_less_downwards_eV": {"r²SCAN+rVV10": 0.29, "PBEsol": 0.25, "LDA": 0.24, "RPBE": 0.25, "the_methods_agree_in_sign": "yes"}, "energy_polarised_upwards_less_downwards_J_per_m2": {"r²SCAN+rVV10": 0.84, "PBEsol": 0.86, "LDA": 1.09, "RPBE": 0.4, "the_methods_agree_in_sign": "yes", "PBEsol_on_a_finer_k-mesh": 0.88, "r²SCAN+rVV10_with_spin": -0.26}, "r²SCAN+rVV10_voltage_on_the_top_electrode_that_would_make_both_equally_stable_to_first_order_V": -0.48}, "polarised_upwards": {"outcome": "It stays polar, with 94% of the bulk's polarisation across its middle.", "between_the_outermost_cation_planes_A": 30.95, "barriers_at_the_bottom_and_top_eV": {"HSE06's edges on r²SCAN+rVV10's line-up": {"for_electrons": [0.9], "for_holes": [2.02]}, "r²SCAN+rVV10": {"for_electrons": [-0.14], "for_holes": [1.65, 2.17]}, "PBEsol": {"for_electrons": [0.24, -0.13], "for_holes": [1.44, 1.82]}, "LDA": {"for_electrons": [0.22, -0.13], "for_holes": [1.41, 1.76]}, "RPBE": {"for_electrons": [0.28, -0.14], "for_holes": [1.49, 1.91]}, "PBEsol_on_a_finer_k-mesh": {"for_electrons": [0.27, -0.06], "for_holes": [1.41, 1.74]}, "r²SCAN+rVV10_with_spin": {"for_electrons": [0.39, -0.16], "for_holes": [1.64, 2.19]}}, "r²SCAN+rVV10_in_the_middle": {"upward_polarisation_of_its_structure_at_no_field_uC_per_cm2": 86.1, "upward_displacement_field_uC_per_cm2": 85.1, "strain_across_the_film_percent": -0.7}, "r²SCAN+rVV10_cation_planes_from_the_bottom": {"height_A": [0.0, 2.23, 4.15, 6.37, 8.3, 10.51, 12.45, 14.66, 16.6, 18.81, 20.76, 22.96, 24.9, 27.07, 29.02, 30.95], "cations'_offset_above_their_layer's_anions_A": [0.33, 0.42, 0.31, 0.43, 0.32, 0.43, 0.32, 0.43, 0.32, 0.43, 0.32, 0.43, 0.32, 0.38, 0.35, 0.02], "that_offset_in_the_bulk_A": [0.34, 0.47, 0.34, 0.47, 0.34, 0.47, 0.34, 0.47, 0.34, 0.47, 0.34, 0.47, 0.34, 0.47, 0.34, 0.47], "states_at_the_Fermi_level_per_eV_and_cation": [0.2, 0.0046, 0.0042, 0.00012, 0.0002, 1.3e-05, 0.00038, 6e-05, 0.0038, 0.00033, 0.027, 0.0014, 0.097, 0.013, 0.88, 0.13], "cations'_mean_Bader_charge_e": [2.16, 1.43, 2.29, 1.43, 2.29, 1.43, 2.29, 1.43, 2.29, 1.43, 2.29, 1.43, 2.29, 1.42, 2.24, 0.72]}, "r²SCAN+rVV10_interfaces": {"bottom": {"outermost_cations_to_the_electrode's_first_plane_A": 2.2, "that_plane's_buckling_A": 0.0, "outermost_non-metals'_heights_beyond_those_cations_A": {"O": [0.33, 0.33]}, "contacts_from_the_film_to_the_electrode": [{"pair": "O–Cr", "per_nm2": 13.3, "shortest_and_mean_A": [1.87, 1.87]}, {"pair": "Ti–Cr", "per_nm2": 33.2, "shortest_and_mean_A": [2.93, 3.05]}], "Bader_charge_of_the_electrode's_nearer_half_e_per_nm2": 4.11, "outermost_non-metals'_mean_Bader_charges_e": {"O": -1.23}, "search": "Of 4 structures relaxed on PET-MAD, no other was distinct and low enough to try in DFT."}, "top": {"outermost_cations_to_the_electrode's_first_plane_A": 2.27, "that_plane's_buckling_A": 0.63, "outermost_non-metals'_heights_beyond_those_cations_A": {"O": [-0.02]}, "contacts_from_the_film_to_the_electrode": [{"pair": "O–Cr", "per_nm2": 6.6, "shortest_and_mean_A": [1.98, 1.98]}, {"pair": "Pb–Cr", "per_nm2": 33.2, "shortest_and_mean_A": [2.59, 3.21]}], "Bader_charge_of_the_electrode's_nearer_half_e_per_nm2": 1.85, "outermost_non-metals'_mean_Bader_charges_e": {"O": -1.25}, "search": "PET-MAD relaxed 4 structures, and DFT tried 2. In J/m² over the chosen one, as the mean of both polarities, they had 0.00, 0.28 in r²SCAN+rVV10, roughly, and 0.00, 0.12 on PET-MAD."}}, "r²SCAN+rVV10_structure": {"formula": "Ti8O24Pb8Cr14", "cell_A": [[3.879, 0.0, 0.0], [0.0, 3.879, 0.0], [0.0, 1.939, 44.052]], "atoms_x_y_z_A": "Cr 1.94 0.00 -5.04; Cr 0.00 1.94 -5.01; Cr 0.00 0.00 -3.58; Cr 1.94 1.94 -3.55; Cr 0.00 1.94 -2.20; Cr 1.94 0.00 -2.20; O 1.94 0.00 -0.33; O 0.00 1.94 -0.33; Ti 1.94 1.94 0.00; O 1.94 1.94 1.80; Pb 0.00 0.00 2.23; O 1.94 0.00 3.84; O 0.00 1.94 3.84; Ti 1.94 1.94 4.15; O 1.94 1.94 5.93; Pb 0.00 0.00 6.37; O 1.94 0.00 7.98; O 0.00 1.94 7.98; Ti 1.94 1.94 8.30; O 1.94 1.94 10.08; Pb 0.00 0.00 10.51; O 1.94 0.00 12.13; O 0.00 1.94 12.13; Ti 1.94 1.94 12.45; O 1.94 1.94 14.23; Pb 0.00 0.00 14.66; O 1.94 0.00 16.28; O 0.00 1.94 16.28; Ti 1.94 1.94 16.60; O 1.94 1.94 18.38; Pb 0.00 0.00 18.81; O 1.94 0.00 20.44; O 0.00 1.94 20.44; Ti 1.94 1.94 20.76; O 1.94 1.94 22.54; Pb 0.00 0.00 22.96; O 1.94 0.00 24.58; O 0.00 1.94 24.58; Ti 1.94 1.94 24.90; O 1.94 1.94 26.68; Pb 0.00 0.00 27.07; O 1.94 0.00 28.67; O 0.00 1.94 28.67; Ti 1.94 1.94 29.02; O 1.94 1.94 30.92; Pb 0.00 0.00 30.95; Cr 1.94 1.94 32.90; Cr 0.00 0.00 33.53; Cr 1.94 0.00 34.73; Cr 0.00 1.94 34.73; Cr 1.94 1.94 36.17; Cr 0.00 0.00 36.20; Cr 0.00 1.94 37.60; Cr 1.94 0.00 37.61"}}, "polarised_downwards": {"outcome": "It stays polar, with 97% of the bulk's polarisation across its middle.", "between_the_outermost_cation_planes_A": 30.82, "barriers_at_the_bottom_and_top_eV": {"r²SCAN+rVV10": {"for_electrons": [-0.21, -0.12], "for_holes": [2.23, 2.14]}, "PBEsol": {"for_electrons": [-0.25, -0.13], "for_holes": [1.92, 1.8]}, "LDA": {"for_electrons": [-0.26, -0.14], "for_holes": [1.87, 1.75]}, "RPBE": {"for_electrons": [-0.23, -0.12], "for_holes": [1.99, 1.88]}, "PBEsol_on_a_finer_k-mesh": {"for_electrons": [-0.27, -0.07], "for_holes": [1.94, 1.74]}, "r²SCAN+rVV10_with_spin": {"for_electrons": [-0.17, -0.14], "for_holes": [2.19, 2.16]}}, "r²SCAN+rVV10_in_the_middle": {"upward_polarisation_of_its_structure_at_no_field_uC_per_cm2": -89.3, "upward_displacement_field_uC_per_cm2": -89.1, "strain_across_the_film_percent": -0.5}, "r²SCAN+rVV10_cation_planes_from_the_bottom": {"height_A": [0.0, 1.86, 4.0, 5.9, 8.06, 9.97, 12.16, 14.09, 16.3, 18.24, 20.48, 22.42, 24.68, 26.62, 28.91, 30.82], "cations'_offset_above_their_layer's_anions_A": [-0.17, -0.32, -0.26, -0.36, -0.29, -0.41, -0.32, -0.44, -0.34, -0.48, -0.35, -0.5, -0.37, -0.54, -0.39, -0.6], "that_offset_in_the_bulk_A": [-0.34, -0.47, -0.34, -0.47, -0.34, -0.47, -0.34, -0.47, -0.34, -0.47, -0.34, -0.47, -0.34, -0.47, -0.34, -0.47], "states_at_the_Fermi_level_per_eV_and_cation": [0.4, 0.078, 0.57, 0.0083, 0.49, 0.005, 0.39, 0.0041, 0.32, 0.0036, 0.3, 0.0042, 0.32, 0.012, 0.42, 0.099], "cations'_mean_Bader_charge_e": [1.81, 1.43, 2.27, 1.42, 2.28, 1.42, 2.28, 1.42, 2.28, 1.42, 2.27, 1.42, 2.27, 1.42, 2.25, 1.29]}, "r²SCAN+rVV10_interfaces": {"bottom": {"outermost_cations_to_the_electrode's_first_plane_A": 1.77, "that_plane's_buckling_A": 0.0, "outermost_non-metals'_heights_beyond_those_cations_A": {"O": [-0.17, -0.17]}, "contacts_from_the_film_to_the_electrode": [{"pair": "O–Cr", "per_nm2": 13.3, "shortest_and_mean_A": [1.94, 1.94]}, {"pair": "Ti–Cr", "per_nm2": 33.2, "shortest_and_mean_A": [2.63, 2.72]}], "Bader_charge_of_the_electrode's_nearer_half_e_per_nm2": 2.24, "outermost_non-metals'_mean_Bader_charges_e": {"O": -1.27}, "search": "Of 4 structures relaxed on PET-MAD, no other was distinct and low enough to try in DFT."}, "top": {"outermost_cations_to_the_electrode's_first_plane_A": 2.5, "that_plane's_buckling_A": 0.4, "outermost_non-metals'_heights_beyond_those_cations_A": {"O": [0.6]}, "contacts_from_the_film_to_the_electrode": [{"pair": "O–Cr", "per_nm2": 6.6, "shortest_and_mean_A": [1.71, 1.71]}, {"pair": "Pb–Cr", "per_nm2": 6.6, "shortest_and_mean_A": [2.7, 2.7]}], "Bader_charge_of_the_electrode's_nearer_half_e_per_nm2": 3.25, "outermost_non-metals'_mean_Bader_charges_e": {"O": -1.15}, "search": "PET-MAD relaxed 4 structures, and DFT tried 2. In J/m² over the chosen one, as the mean of both polarities, they had 0.00, 0.28 in r²SCAN+rVV10, roughly, and 0.00, 0.12 on PET-MAD."}}, "r²SCAN+rVV10_structure": {"formula": "Pb8O24Ti8Cr14", "cell_A": [[3.879, 0.0, 0.0], [0.0, 3.879, 0.0], [0.0, 1.939, 43.639]], "atoms_x_y_z_A": "Cr 1.94 1.94 -6.01; Cr 0.00 0.00 -6.01; Cr 1.94 0.00 -4.59; Cr 0.00 1.94 -4.58; Cr 1.94 1.94 -3.11; Cr 0.00 0.00 -3.11; Cr 0.00 1.94 -1.77; Cr 1.94 0.00 -1.77; Ti 1.94 1.94 0.00; O 1.94 0.00 0.17; O 0.00 1.94 0.17; Pb 0.00 0.00 1.86; O 1.94 1.94 2.18; Ti 1.94 1.94 4.00; O 1.94 0.00 4.25; O 0.00 1.94 4.25; Pb 0.00 0.00 5.90; O 1.94 1.94 6.26; Ti 1.94 1.94 8.06; O 1.94 0.00 8.35; O 0.00 1.94 8.35; Pb 0.00 0.00 9.97; O 1.94 1.94 10.38; Ti 1.94 1.94 12.16; O 1.94 0.00 12.48; O 0.00 1.94 12.48; Pb 0.00 0.00 14.09; O 1.94 1.94 14.53; Ti 1.94 1.94 16.30; O 1.94 0.00 16.64; O 0.00 1.94 16.64; Pb 0.00 0.00 18.24; O 1.94 1.94 18.71; Ti 1.94 1.94 20.48; O 1.94 0.00 20.83; O 0.00 1.94 20.83; Pb 0.00 0.00 22.42; O 1.94 1.94 22.92; Ti 1.94 1.94 24.68; O 1.94 0.00 25.05; O 0.00 1.94 25.05; Pb 0.00 0.00 26.62; O 1.94 1.94 27.16; Ti 1.94 1.94 28.91; O 1.94 0.00 29.30; O 0.00 1.94 29.30; Pb 0.00 0.00 30.82; O 1.94 1.94 31.41; Cr 1.94 1.94 33.12; Cr 0.00 0.00 33.52; Cr 1.94 0.00 34.73; Cr 0.00 1.94 34.74; Cr 1.94 1.94 36.20; Cr 0.00 0.00 36.23"}}, "notes_on_the_results": {"doubts": ["With the film polarised upwards, in r²SCAN+rVV10 a band edge at a face is past the Fermi level, so carriers have spilled into the film. ", "With the film polarised downwards, a finer k-mesh moves PBEsol's barriers by up to 0.062 eV (3.6% of its gap), and the voltage across the film from 0.114 to 0.194 V (by 71%).", "With the film polarised downwards, spin moves r²SCAN+rVV10's barriers by up to 0.041 eV (2.0% of its gap), and the voltage across the film from 0.089 to 0.028 V (by 69%).", "With the film polarised downwards, in r²SCAN+rVV10 a band edge at a face is past the Fermi level, so carriers have spilled into the film and fill its middle. ", "Spin moves one of its differences of energy by 1.03 eV a cell (by 131%), as is shown beside it."]}, "run_times": ["r²SCAN+rVV10 relaxation of the film's bulk crystal in VASP (5 atoms): 538 s on 32 vCPUs (AMD EPYC).", "r²SCAN+rVV10, PBEsol, LDA, RPBE, TASK band edges of the film's bulk crystal in VASP (5 atoms): 48 s on 32 vCPUs (AMD EPYC).", "r²SCAN+rVV10, HSE06 band edges of the film's bulk crystal in VASP (5 atoms): 689 s on 32 vCPUs (AMD EPYC).", "r²SCAN+rVV10 Berry phases and PBEsol optical permittivity of the film's bulk crystal in VASP (5 atoms): 880 s on 32 vCPUs (AMD EPYC).", "r²SCAN+rVV10 relaxation of an electrode's bulk crystal in VASP (2 atoms): 142 s on 16 vCPUs (AMD EPYC).", "search for an interface's structure with the learned potential PET-MAD, 4 runs (31 to 32 atoms): 41 to 55 s each on 8 vCPUs (Intel Xeon).", "first relaxation of a capacitor with the learned potential PET-MAD, 4 runs (36 to 54 atoms): 13 to 24 s each on 8 vCPUs (AMD EPYC, Intel Xeon).", "r²SCAN+rVV10 relaxation of a capacitor in VASP, with steps from PET-MAD, 10 runs (36 to 54 atoms): 616 to 3,503 s each on 32 vCPUs (AMD EPYC, Intel Xeon).", "r²SCAN+rVV10 single point of a capacitor in VASP, with Bader charges by critic2, 4 runs (54 atoms): 545 to 748 s each on 32 vCPUs (AMD EPYC, Intel Xeon).", "PBEsol, LDA, RPBE single points of a capacitor in VASP, 2 runs (54 atoms): 830 to 1,046 s each on 32 vCPUs (AMD EPYC).", "PBEsol single point of a capacitor in VASP, 2 runs (54 atoms): 778 to 1,276 s each on 32 vCPUs (AMD EPYC, Intel Xeon).", "r²SCAN+rVV10 single point of a capacitor with spin in VASP, 2 runs (54 atoms): 1,829 to 2,555 s each on 32 vCPUs (Intel Xeon).", "single points of a capacitor in VASP, with no result, 2 runs: 819 to 1,084 s each on 32 vCPUs (AMD EPYC, Intel Xeon).", "r²SCAN+rVV10 band edges and Berry phase of a crystal that repeats the film's middle in VASP, 2 runs (5 atoms): 161 to 162 s each on 32 vCPUs (AMD EPYC)."]}